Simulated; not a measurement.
{"formula": "ScMgCu10", "space_group": "Pmmm", "property": "orbital make-up of the electronic states", "method": {"name": "r²SCAN, with Löwdin's projections of the states", "program": "our DFT code", "known_error": "In our tests on 61 crystals, our DFT code and VASP agreed within 0.05 eV on a centre and 1 point on a share nine times in ten, but another choice of orbitals often changes a share by 10 to 60% of itself, and typically moves a centre by 0.1 eV, or by 0.3 for an early metal's d and 0.7 for a metal's p."}, "notes": ["Our DFT code projects the states on free atoms' orbitals, made orthogonal by Löwdin's method, and our own script averages over energy, so counts and shares are approximate.", "A shell's centre is the mean energy of the middle 80% of its filled states, over all its element's atoms, and its marks are the means around their 10% and 90% points. Its count includes its share of the bonds, so a formally empty shell has one too.", "Energies are from the Fermi level, and states are counted down to −12 eV, or −17 for Sc 3d. A shell may have gaps between its marks, so its centre is a mean and needn't be a level. Weight in a distant band can pull a mark far out, and the centre too.", "Densities of states are of both spins, and are converged to about 5%, except beside narrow peaks and in dips. Those at the Fermi level are averaged over about 0.1 eV, so beside a steep edge they take in its tail.", "The d shell of Sc is wide enough to take in part of the neighbours' states, so its weight in the filled states and at the Fermi level can be too high."], "caution": "Some of these results are doubtful; see the notes after them.", "structure": {"cell": {"a": 4.051, "b": 4.832, "c": 8.35}, "sites": [["Sc", "1a", 0, 0, 0], ["Mg", "1g", 0, 0.5, 0.5], ["Cu", "1d", 0.5, 0, 0.5], ["Cu", "1f", 0.5, 0.5, 0], ["Cu", "2q", 0, 0, 0.3358], ["Cu", "2r", 0, 0.5, 0.1699], ["Cu", "4v", 0.5, 0.2477, 0.2482]], "relaxed_in": "r²SCAN", "starting_structure": "a calculated one from the Alexandria database"}, "values": {"filled_shells": {"Sc 3d": {"electrons_per_atom": 1.8, "centre_eV": -2.45, "lower_mark_eV": -5.3, "upper_mark_eV": -0.2}, "Cu 3d": {"electrons_per_atom": 9.8, "centre_eV": -3.22, "lower_mark_eV": -4.6, "upper_mark_eV": -2.0}}, "states_at_the_fermi_level_per_eV_per_atom": 0.42, "mean_states_per_eV_per_atom_in_ranges_from_the_fermi_level": {"−1.5 to 0 eV": 0.35, "−0.3 to 0 eV": 0.37, "0 to 0.3 eV": 0.46, "0 to 1.5 eV": 0.49}, "shares_at_the_fermi_level_percent": {"Cu 3d": 22, "Sc 3d": 21, "the rest": 56}, "states_at_the_fermi_level_per_eV_per_atom_of_its_element": {"Sc 3d": 1.09, "Cu 3d": 0.11}}, "ground_state": {"method": "r²SCAN", "program": "our DFT code", "energy_above_hull_meV_per_atom": 47, "magnetic_order": "none"}, "notes_on_the_results": {"notes": ["Within 1.5 eV of the Fermi level the density of states, per eV and atom and averaged over about 0.1 eV, is highest (0.55) at +1.40 eV. Within 1.5 eV of the Fermi level it is lowest (0.32) at −1.10 eV.", "The rest of the states lies in shells that aren't named, such as most elements' outer s, or in no orbital, as between the atoms. At the Fermi level it is so large that the named shells are a poor description. Most metals' empty p shells aren't projected on, so their neighbours' counts and shares take in part of that weight."]}, "run_times": {"this_property": ["Our DFT code, r²SCAN single point with density of states (12 atoms, 360 k-points, 1,792-point k-mesh for the density of states): 54 s on 16 vCPUs (Intel Xeon)."]}}